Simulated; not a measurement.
{"formula": "YW2Si2", "space_group": "I4/mmm", "property": "orbital make-up of the electronic states", "method": {"name": "r²SCAN, with Löwdin's projections of the states", "program": "our DFT code", "known_error": "In our tests on 61 crystals, our DFT code and VASP agreed within 0.05 eV on a centre and 1 point on a share nine times in ten, but another choice of orbitals often changes a share by 10 to 60% of itself, and typically moves a centre by 0.1 eV, or by 0.3 for an early metal's d and 0.7 for a metal's p."}, "notes": ["Our DFT code projects the states on free atoms' orbitals, made orthogonal by Löwdin's method, and our own script averages over energy, so counts and shares are approximate.", "A shell's centre is the mean energy of the middle 80% of its filled states, over all its element's atoms, and its marks are the means around their 10% and 90% points. Its count includes its share of the bonds, so a formally empty shell has one too.", "Energies are from the Fermi level, and states are counted down to −17 eV. A shell may have gaps between its marks, so its centre is a mean and needn't be a level. Weight in a distant band can pull a mark far out, and the centre too.", "Densities of states are of both spins, and are converged to about 5%, except beside narrow peaks and in dips. Those at the Fermi level are averaged over about 0.1 eV, so beside a steep edge they take in its tail.", "The rest of the states lies in shells that aren't named, such as most elements' outer s, or in no orbital, as between the atoms. Most metals' empty p shells aren't projected on, so their neighbours' counts and shares take in part of that weight.", "The d shell of Y is wide enough to take in part of the neighbours' states, so its weight in the filled states and at the Fermi level can be too high.", "These states are calculated without spin–orbit coupling, which would split W 5d."], "structure": {"cell": {"a": 3.959, "c": 11.177}, "sites": [["Y", "2a", 0, 0, 0], ["W", "4d", 0, 0.5, 0.25], ["Si", "4e", 0, 0, 0.3929]], "relaxed_in": "r²SCAN", "starting_structure": "a calculated one from the Open Quantum Materials Database"}, "values": {"filled_shells": {"Y 4d": {"electrons_per_atom": 2.2, "centre_eV": -3.07, "lower_mark_eV": -8.1, "upper_mark_eV": -0.5}, "W 5d": {"electrons_per_atom": 5.1, "centre_eV": -3.13, "lower_mark_eV": -6.1, "upper_mark_eV": -1.0}, "Si 3p": {"electrons_per_atom": 3.0, "centre_eV": -4.12, "lower_mark_eV": -7.0, "upper_mark_eV": -1.9}}, "states_at_the_fermi_level_per_eV_per_atom": 0.67, "mean_states_per_eV_per_atom_in_ranges_from_the_fermi_level": {"−1.5 to 0 eV": 0.33, "−0.3 to 0 eV": 0.48, "0 to 0.3 eV": 0.74, "0 to 1.5 eV": 0.78}, "shares_at_the_fermi_level_percent": {"W 5d": 66, "Y 4d": 15, "Si 3p": 8, "the rest": 12}, "states_at_the_fermi_level_per_eV_per_atom_of_its_element": {"Y 4d": 0.49, "W 5d": 1.1, "Si 3p": 0.13}}, "ground_state": {"method": "r²SCAN", "program": "our DFT code", "energy_above_hull_meV_per_atom": 89, "magnetic_order": "none"}, "notes_on_the_results": {"notes": ["Within 1.5 eV of the Fermi level the density of states, per eV and atom and averaged over about 0.1 eV, is highest (0.88) at +0.50 eV. Within 1.5 eV of the Fermi level it is lowest (0.18) at −1.05 eV."]}, "run_times": {"this_property": ["Our DFT code, r²SCAN single point with density of states (5 atoms, 10×10×10 k-mesh, 18×18×18 k-mesh for the density of states): 12 s on 16 vCPUs (AMD EPYC)."]}}